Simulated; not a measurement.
{"formula": "BiSb3Te6", "space_group": "R-3m", "property": "surface energy and band edges", "of": {"face": "(0 0 0 1)", "termination": "4 Te, with BiSb3 at 1.70 Å beneath it as cut"}, "method": {"name": "r²SCAN+rVV10 on a slab, with HSE06 for the band edges that are marked so", "program": "dft", "known_error": "In our tests on ten faces, ionisation energies were on average 0.4 eV off in HSE06 and 0.8 in r²SCAN, and up to 1.1 and 1.7 too low (MgO), and seven faces' affinities 0.3 and 0.4 eV off on average, and up to 0.9 and 1.2; the surface energy is untested."}, "notes": ["Layers, chains or molecules can stay where the learned potential left them, with forces under the limit, so the outer atoms' moves are unsure.", "The cut breaks no bond between nearest neighbours.", "The slab is bare and stoichiometric. A learned potential (PET-OMat) chose its cut and starting positions, from which r²SCAN+rVV10 relaxed it, with its middle held. A reconstruction may have been missed.", "The remaining notes are on the crystal's structure and ground state.", "The ground state's band edges weren't searched for again with spin–orbit coupling, so its gap with that may be too wide. The ground state's two gaps alone don't show whether spin–orbit coupling has inverted the bands.", "Without spin–orbit coupling, the gap in r²SCAN+rVV10 of a compound of Pb, Bi or Po can be far wider than the real one, as it is in PbTe and Bi₂Te₃.", "With spin–orbit coupling a gap in r²SCAN+rVV10 is usually too narrow, unless the bands are inverted, so it needn't be nearer the real one than the gap without."], "caution": "Some of these results are doubtful; see the notes after them.", "values": {"surface_energy_J_per_m2": 0.16, "cleavage_energy_meV_per_A2": 20.5, "ionisation_energy_eV": 4.77, "electron_affinity_eV": 4.4, "ionisation_energy_hse06_eV": 4.86, "electron_affinity_hse06_eV": 4.34, "gap_at_face_eV": 0.37, "tensile_surface_stress_averaged_over_directions_N_per_m": 0.2, "outer_atoms_move_out_from_slab_middle_A": {"Te": 0.0}}, "structure": {"cell": {"a": 8.628, "c": 31.106}, "sites": [["Bi", "6c", 0, 0, 0.3984], ["Sb", "18h", 0.1659, 0.8341, 0.9363], ["Te", "3a", 0, 0, 0], ["Te", "6c", 0, 0, 0.2162], ["Te", "9e", 0.5, 0, 0], ["Te", "18h", 0.1621, 0.8379, 0.1192]], "relaxed_in": "r²SCAN+rVV10", "starting_structure": "an ordered model of a disordered alloy, made by putting other elements into a structure from the Materials Project or the Crystallography Open Database and relaxing it with the learned potential PET-OMat", "slab": {"atoms": 40, "thickness_A": 20.7, "surface_cell": {"a": 8.63, "b": 8.63, "gamma": 120.0}}}, "ground_state": {"method": "r²SCAN+rVV10", "program": "dft", "energy_above_hull_meV_per_atom": 0, "magnetic_order": "none"}, "notes_on_the_results": {"notes": ["The values leave out spin–orbit coupling, which takes the crystal's gap from 0.37 to 0.17 eV, and can move both band edges. If it inverts the bands, the real face may have states that cross the gap."]}, "run_times": {"this_property": ["The learned potential PET-OMat, first guess at the structure, which DFT may not use (20 atoms): 26 s on 4 vCPUs (AMD EPYC).", "The learned potential PET-OMat, screening and relaxations of candidate slabs (at most 128 atoms, 14 faces): 11 min on 16 vCPUs (AMD EPYC).", "r²SCAN+rVV10 relaxation in a fixed cell, 2 runs (9 k-points, cell with vacuum, 4 steps): 13 s (20 atoms) and 19 s (40 atoms) on 16 vCPUs (AMD EPYC).", "r²SCAN+rVV10 single point, 2 runs (20 atoms, cell with vacuum): 11 s (4 k-points) and 18 s (16 k-points) on 4 vCPUs (AMD EPYC).", "r²SCAN+rVV10 single point, 2 runs: 11 s (20 atoms, 4×4×4 k-mesh) and 16 s (40 atoms, 16 k-points, cell with vacuum) on 16 vCPUs (AMD EPYC).", "r²SCAN+rVV10 single point with band energies (40 atoms, 16 k-points, bands at 7 k-points, cell with vacuum): 25 s on 16 vCPUs (AMD EPYC).", "r²SCAN+rVV10 single point with band energies, 2 runs (20 atoms, bands at 1 k-point): 12 s (25 k-points) and 13 s (36 k-points) on 4 vCPUs (AMD EPYC).", "HSE06 single point with band energies (20 atoms, 25 k-points, bands at 5 k-points): 44 s on 32 vCPUs (AMD EPYC).", "HSE06 single point (20 atoms, 4 k-points, cell with vacuum): 2.9 min on 16 vCPUs (AMD EPYC).", "Together these used 4.5 vCPU-hours."]}}